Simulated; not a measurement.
{"material": "amorphous SiO₂/largely crystalline HfO₂ with an oxide layer of 75% Nb and 25% Sn", "family": "dipole layers between amorphous silica and largely crystalline hafnia", "design": {"dopant": "Nb", "codopant": "Sn", "share": 25}, "added_cations_1e14_per_cm2": {"Nb": 5.44, "Sn": 1.81}, "method": "Learned potentials made this structure. NEP89 quenched the two films, and PET-MAD relaxed them, and then, with every mass set to 25 u, melted the middle of the stack at 5000 K, held it at 3200 K for 4.5 ps, cooled it to 1400 K in 9 ps and then to 100 K, and relaxed it. r²SCAN at 500 eV (PAW, Γ point, dipole correction) then relaxed it for up to 12 steps, towards 0.12 eV/Å. Atoms tagged 0 stayed where the potentials put them, and those tagged 2 moved as one body. The undoped stacks' and crystalline oxides' values were calculated beforehand in the DFT code, with the same PAW files. A threshold shift is the vacuum step of a blank, which is the same stack with a layer of HfO₂, less this stack's.", "check_against_measurements": "This method missed its check: for six elements, differences between mean shifts were 0.32 V off, where 0.25 was allowed and predicting no change gives 0.44. That supports a large change's direction, and not its size. The other quantities are unchecked. No measured shift was compared for Nb. No measured shift was compared for Sn.", "limits": "There is no silicon channel, gate metal or fixed charge, and the layer was put at the interface by hand. The potentials have no explicit long-range electrostatics. PET-MAD's energies favour large dipoles more than r²SCAN's do, so it probably exaggerates differences between layers. The slab's free faces can set its gap. The melt's height is fixed by an assumed volume for each oxide, which the added thickness mostly repeats.", "note": "This is one small glass. Its step scatters from glass to glass by 0.6 to 1.2 V, depending on the layer, so only the mean of many is a prediction. A state's shares are as the DFT code divides it among the atoms, and another division would give other shares.", "zero_of_the_shifts": "The blank only adds HfO₂ to HfO₂, which should shift nothing, yet its vacuum step lies 0.26 ± 0.05 V from that of the stack with no layer, for an unknown cause. So the zero of these shifts is unsure by about that much, and those from the blank were mostly more negative than the measured ones. This layer's mean shift is negative from the blank and positive from the stack with no layer, so the calculation doesn't show which way it moves a threshold.", "threshold_shift_of_all_cells_V": {"mean": -0.261, "standard_error": 0.077, "cells": 123, "mean_from_the_stack_with_no_layer": 0.012}, "r2SCAN": {"vacuum_step_hafnia_less_silica_eV": -0.92, "slab_gap_eV": 3.303, "highest_filled_state_shares": {"O": 0.95, "Si": 0.0, "Hf": 0.05, "Nb": 0.0, "Sn": 0.0}, "lowest_empty_state_shares": {"O": 0.35, "Si": 0.0, "Hf": 0.02, "Nb": 0.55, "Sn": 0.08}, "threshold_shift_V": -0.048, "largest_force_left_eV_per_angstrom": 0.084, "dopants": {"Nb": {"effective_coordination_number": 4.65, "oxygen_bond_angstrom": 1.915, "share_of_its_oxygens_on_Si": 0.14, "share_of_its_oxygens_on_Hf": 0.32}, "Sn": {"effective_coordination_number": 4.94, "oxygen_bond_angstrom": 2.011, "share_of_its_oxygens_on_Si": 0.2, "share_of_its_oxygens_on_Hf": 0.2}}, "Si_O_Si_bridges": 45, "oxygens_on_one_Si": 6, "O_O_bonds": 0}, "structure_from_the_learned_potentials": {"cell_angstrom": [10.5, 10.5, 30.0], "elements": "O O O Si O O Si O O Si Si Si O O Si Si O Si O Si O Si Si Si O O Si O Si O O O Si Si O O Si O O Si O O Si O O O O O O O O O O Si O Si Si O O Si O O O O O O O O Si O O O O Hf Hf O O O O O O O O Hf Hf O O Hf O O O Hf O O O O Hf Hf O O O O Hf O Hf O O O Hf O Hf Hf O O O O O Hf Hf Hf O O O Hf Hf O O Hf O Hf O O O Hf O Hf O O O O Hf O Hf O Nb O O O O O O Nb O O O O O O O O Nb Nb O Sn O Nb O O O Sn Nb", "tags": "011011110011110001000010000011011101011110111101000011001110011110001010212112212221211212111111112222111222212212111221122122111222221121122211111111111111111111111111111", "positions_angstrom": [[9.99, 1.163, 5.494], [4.064, 1.739, 12.509], [1.191, 2.148, 17.053], [6.334, 0.602, 7.284], [10.304, 8.354, 9.424], [7.931, 5.822, 12.987], [8.444, 4.527, 12.141], [6.07, 0.688, 10.957], [8.33, 4.993, 7.987], [7.31, 4.896, 9.251], [10.236, 1.859, 9.423], [4.598, 0.387, 11.719], [9.288, 7.455, 11.58], [0.782, 0.679, 9.874], [10.016, 8.405, 7.875], [2.273, 7.023, 7.104], [2.165, 5.665, 6.206], [8.432, 7.39, 12.954], [5.89, 4.426, 8.57], [10.462, 2.546, 6.283], [2.137, 4.033, 8.276], [7.879, 7.685, 6.061], [5.21, 6.997, 9.754], [8.198, 4.75, 6.37], [9.816, 9.944, 7.374], [5.176, 10.099, 6.732], [4.969, 8.501, 6.954], [7.59, 0.715, 6.266], [2.55, 2.153, 13.024], [6.736, 6.414, 9.638], [8.616, 7.689, 7.498], [4.88, 9.713, 12.792], [0.836, 4.078, 11.404], [9.766, 8.796, 10.854], [2.608, 6.528, 8.629], [7.999, 4.354, 10.585], [9.007, 10.452, 6.049], [2.036, 3.494, 12.305], [4.228, 5.624, 9.986], [7.509, 0.425, 10.12], [1.522, 0.998, 12.516], [3.49, 7.952, 6.51], [5.523, 8.211, 12.692], [9.396, 7.878, 14.135], [8.646, 1.596, 9.815], [2.382, 2.391, 14.598], [8.546, 9.016, 5.297], [0.198, 3.102, 10.315], [6.987, 0.029, 8.649], [0.841, 7.789, 7.153], [8.214, 6.169, 5.527], [1.482, 3.083, 5.923], [6.028, 1.49, 14.787], [2.166, 1.5, 15.956], [6.249, 7.796, 6.216], [5.566, 3.624, 7.171], [2.719, 5.191, 9.427], [6.273, 2.277, 17.295], [0.602, 9.361, 11.632], [2.477, 4.132, 6.691], [10.492, 2.224, 7.866], [7.652, 3.262, 12.834], [8.465, 9.787, 10.789], [3.216, 10.44, 10.858], [5.1, 7.751, 11.184], [5.664, 2.043, 7.484], [4.088, 3.887, 6.543], [4.992, 8.235, 8.543], [1.593, 0.096, 11.167], [6.736, 4.058, 6.123], [1.618, 5.235, 10.602], [9.41, 3.754, 5.94], [3.558, 0.348, 22.689], [9.173, 0.271, 20.602], [2.145, 5.605, 23.174], [6.979, 10.118, 16.968], [10.247, 9.036, 20.773], [8.766, 2.106, 24.654], [8.768, 9.102, 24.655], [7.623, 5.564, 21.012], [1.03, 0.355, 22.889], [6.281, 3.856, 22.889], [0.708, 9.106, 24.701], [6.31, 5.51, 19.275], [10.062, 0.354, 24.281], [5.193, 3.818, 19.162], [9.635, 5.59, 16.668], [2.146, 9.105, 23.174], [7.768, 3.784, 18.964], [8.767, 5.606, 24.656], [10.201, 2.053, 20.54], [9.042, 3.856, 20.622], [7.659, 2.259, 21.069], [8.329, 8.688, 18.475], [2.375, 3.875, 19.088], [2.117, 8.79, 17.388], [3.994, 7.442, 20.616], [6.362, 2.155, 19.381], [8.809, 7.349, 22.696], [3.516, 9.103, 24.647], [8.81, 0.35, 22.698], [0.708, 2.106, 24.702], [1.274, 8.993, 19.284], [2.452, 9.108, 21.003], [1.221, 5.603, 19.495], [6.282, 0.357, 22.888], [3.556, 3.852, 22.691], [1.028, 3.855, 22.886], [4.809, 7.355, 24.276], [4.884, 5.639, 20.789], [7.398, 9.106, 23.182], [2.144, 2.106, 23.173], [7.654, 9.008, 20.967], [5.956, 2.105, 24.702], [3.664, 1.487, 16.604], [1.782, 8.143, 14.52], [2.396, 2.128, 20.996], [4.809, 0.354, 24.274], [10.062, 3.854, 24.28], [1.225, 2.124, 19.106], [2.324, 0.381, 19.124], [1.031, 7.354, 22.888], [6.283, 7.356, 22.89], [3.762, 3.827, 20.606], [4.809, 3.855, 24.275], [5.956, 5.605, 24.703], [4.986, 9.255, 20.736], [6.455, 9.299, 19.242], [5.585, 7.449, 19.085], [7.396, 2.106, 23.18], [3.514, 2.103, 24.644], [3.516, 5.606, 24.646], [0.709, 5.604, 24.7], [10.062, 7.354, 24.28], [8.984, 1.83, 17.363], [9.041, 7.334, 20.447], [3.558, 7.351, 22.689], [4.928, 2.021, 20.833], [7.732, 0.521, 19.239], [8.807, 3.853, 22.698], [7.397, 5.606, 23.182], [5.956, 9.107, 24.702], [3.741, 0.39, 20.562], [1.773, 10.5, 15.422], [8.893, 10.492, 17.248], [3.931, 6.852, 16.298], [10.056, 4.526, 12.296], [5.556, 4.587, 14.633], [2.371, 5.469, 21.115], [8.132, 3.65, 15.547], [9.391, 0.195, 15.391], [8.786, 7.207, 17.112], [10.329, 0.06, 18.729], [7.272, 7.274, 15.973], [4.556, 9.618, 15.866], [0.054, 7.264, 18.934], [6.043, 5.39, 17.193], [5.084, 7.284, 13.934], [5.167, 0.401, 18.775], [10.378, 3.964, 18.853], [5.591, 6.27, 15.655], [6.763, 3.18, 14.496], [8.157, 6.346, 18.74], [9.033, 3.796, 17.331], [2.554, 7.198, 19.27], [5.431, 0.825, 16.543], [9.966, 8.666, 16.674], [10.197, 5.6, 20.852], [7.137, 8.335, 12.818], [0.168, 9.264, 14.829], [3.045, 8.539, 15.885]]}, "structure_after_r2SCAN": {"cell_angstrom": [10.5, 10.5, 30.0], "elements": "O O O Si O O Si O O Si Si Si O O Si Si O Si O Si O Si Si Si O O Si O Si O O O Si Si O O Si O O Si O O Si O O O O O O O O O O Si O Si Si O O Si O O O O O O O O Si O O O O Hf Hf O O O O O O O O Hf Hf O O Hf O O O Hf O O O O Hf Hf O O O O Hf O Hf O O O Hf O Hf Hf O O O O O Hf Hf Hf O O O Hf Hf O O Hf O Hf O O O Hf O Hf O O O O Hf O Hf O Nb O O O O O O Nb O O O O O O O O Nb Nb O Sn O Nb O O O Sn Nb", "tags": "011011110011110001000010000011011101011110111101000011001110011110001010212112212221211212111111112222111222212212111221122122111222221121122211111111111111111111111111111", "positions_angstrom": [[9.99, 1.163, 5.494], [4.09, 1.643, 12.475], [1.276, 1.72, 16.969], [6.334, 0.602, 7.284], [10.302, 8.311, 9.421], [7.914, 5.655, 12.918], [8.484, 4.38, 12.088], [6.1, 0.605, 10.972], [8.33, 4.993, 7.987], [7.31, 4.896, 9.251], [10.289, 1.778, 9.414], [4.626, 0.275, 11.72], [9.27, 7.371, 11.55], [0.824, 0.555, 9.789], [10.016, 8.405, 7.875], [2.273, 7.023, 7.104], [2.165, 5.665, 6.206], [8.435, 7.218, 12.933], [5.89, 4.426, 8.57], [10.462, 2.546, 6.283], [2.137, 4.033, 8.276], [7.879, 7.685, 6.061], [5.213, 6.984, 9.755], [8.198, 4.75, 6.37], [9.816, 9.944, 7.374], [5.176, 10.099, 6.732], [4.969, 8.501, 6.954], [7.59, 0.715, 6.266], [2.576, 2.068, 12.981], [6.747, 6.405, 9.651], [8.616, 7.689, 7.498], [4.912, 9.624, 12.82], [0.901, 4.002, 11.413], [9.759, 8.723, 10.858], [2.608, 6.528, 8.629], [8.014, 4.281, 10.537], [9.007, 10.452, 6.049], [2.101, 3.468, 12.349], [4.233, 5.606, 9.968], [7.535, 0.372, 10.123], [1.526, 0.982, 12.391], [3.49, 7.952, 6.51], [5.521, 8.101, 12.735], [9.452, 7.585, 14.108], [8.704, 1.519, 9.824], [2.397, 2.179, 14.562], [8.546, 9.016, 5.297], [0.32, 2.961, 10.35], [6.987, 0.029, 8.649], [0.841, 7.789, 7.153], [8.214, 6.169, 5.527], [1.482, 3.083, 5.923], [6.114, 1.18, 14.64], [2.261, 1.159, 15.836], [6.249, 7.796, 6.216], [5.566, 3.624, 7.171], [2.722, 5.183, 9.419], [6.354, 1.871, 17.211], [0.601, 9.296, 11.629], [2.477, 4.132, 6.691], [10.492, 2.224, 7.866], [7.789, 3.039, 12.729], [8.458, 9.71, 10.789], [3.245, 10.309, 10.857], [5.108, 7.702, 11.201], [5.664, 2.043, 7.484], [4.088, 3.887, 6.543], [4.992, 8.235, 8.543], [1.615, 0.002, 11.112], [6.736, 4.058, 6.123], [1.636, 5.18, 10.601], [9.41, 3.754, 5.94], [3.621, -0.086, 22.561], [9.242, -0.184, 20.476], [2.209, 5.171, 23.046], [7.086, 9.77, 16.794], [10.327, 8.578, 20.629], [8.83, 1.672, 24.526], [8.832, 8.668, 24.527], [7.692, 5.134, 20.888], [1.094, -0.079, 22.761], [6.345, 3.422, 22.761], [0.772, 8.672, 24.573], [6.371, 5.101, 19.177], [10.125, -0.08, 24.153], [5.266, 3.404, 19.062], [9.716, 5.166, 16.563], [2.21, 8.671, 23.046], [7.832, 3.386, 18.846], [8.83, 5.172, 24.528], [10.249, 1.619, 20.425], [9.11, 3.422, 20.509], [7.711, 1.853, 20.943], [8.394, 8.306, 18.321], [2.436, 3.446, 18.971], [2.18, 8.369, 17.199], [4.047, 7.022, 20.488], [6.421, 1.725, 19.28], [8.873, 6.915, 22.569], [3.58, 8.668, 24.519], [8.873, -0.084, 22.57], [0.771, 1.672, 24.574], [1.347, 8.566, 19.124], [2.52, 8.672, 20.862], [1.291, 5.173, 19.354], [6.346, -0.077, 22.761], [3.62, 3.418, 22.563], [1.092, 3.421, 22.758], [4.873, 6.921, 24.148], [4.944, 5.225, 20.677], [7.461, 8.672, 23.054], [2.208, 1.672, 23.046], [7.729, 8.576, 20.832], [6.019, 1.671, 24.574], [3.774, 1.157, 16.439], [1.865, 7.775, 14.389], [2.45, 1.691, 20.862], [4.873, -0.08, 24.146], [10.125, 3.42, 24.152], [1.278, 1.681, 19.004], [2.394, -0.061, 18.99], [1.095, 6.92, 22.76], [6.346, 6.922, 22.763], [3.822, 3.407, 20.482], [4.873, 3.42, 24.147], [6.02, 5.17, 24.575], [5.057, 8.83, 20.628], [6.513, 8.879, 19.121], [5.636, 7.034, 18.97], [7.46, 1.672, 23.053], [3.578, 1.669, 24.516], [3.58, 5.172, 24.518], [0.773, 5.17, 24.573], [10.125, 6.92, 24.152], [9.08, 1.456, 17.269], [9.112, 6.892, 20.33], [3.622, 6.916, 22.561], [4.977, 1.599, 20.722], [7.804, 0.101, 19.12], [8.87, 3.419, 22.57], [7.46, 5.172, 23.055], [6.02, 8.673, 24.574], [3.81, -0.04, 20.431], [1.907, 10.176, 15.238], [8.97, 10.11, 17.129], [3.992, 6.423, 16.232], [10.091, 4.448, 12.254], [5.634, 4.301, 14.472], [2.438, 5.059, 20.978], [8.142, 3.289, 15.472], [9.511, -0.146, 15.29], [8.927, 6.82, 17.017], [10.398, -0.348, 18.634], [7.373, 6.872, 15.907], [4.647, 9.223, 15.887], [0.097, 6.827, 18.752], [6.077, 4.995, 17.08], [5.018, 7.162, 13.951], [5.241, -0.017, 18.67], [10.442, 3.539, 18.746], [5.674, 5.919, 15.578], [6.825, 2.873, 14.343], [8.207, 5.962, 18.614], [9.094, 3.399, 17.235], [2.607, 6.782, 19.124], [5.529, 0.459, 16.388], [10.068, 8.32, 16.576], [10.27, 5.182, 20.716], [7.14, 8.174, 12.878], [0.295, 8.937, 14.745], [3.17, 8.102, 15.735]]}, "run_times": ["melt and quench of 2 cells with the learned potential PET-MAD, 64 runs (171 atoms): 3,361 to 6,929 s each on 4 vCPUs (AMD EPYC, Intel Xeon).", "r²SCAN relaxation, 128 runs (171 atoms): 155 to 892 s each on 16 vCPUs (AMD EPYC, Intel Xeon).", "HSE06 single point, 4 runs (171 atoms): 633 to 824 s each on 16 vCPUs (AMD EPYC, Intel Xeon)."]}